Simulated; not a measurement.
{"formula": "Ag3SbSe2S2", "space_group": "C2", "property": "relaxed structure and formation energy", "method": {"name": "r²SCAN+rVV10", "program": "dft", "known_error": "On compounds with a large volume per atom in our tests, it missed measured formation enthalpies by 0.06 eV per atom and volumes by 1.7% on average. Its competing phases and elements may have used one too. Put on one zero, their energies agreed within 0.13 meV per atom in nine of ten, but about one magnetic run in fifty ended in another state."}, "notes": ["The values with spin–orbit coupling rest on a further run, with no atom moved. All the others leave it out.", "The hull is built from a list of measured and predicted phases of these elements, in the same method. Most of those were relaxed by a learned potential and then loosely by DFT, which in a few left the potential's cell as it was.", "In our tests the cohesive energies of 22 transition metals missed by 0.4 eV per atom on average, and a compound carries its elements' errors in proportion.", "A label such as Ag1 counts that element's sites, in the structure's order.", "The formation energy is relative to fcc Ag, rhombohedral Sb, trigonal Se and orthorhombic S₈.", "Our list of phases has no other structure of this formula, so none was compared.", "r²SCAN+rVV10 puts Cu's and Ag's filled d levels too high, so such a compound's gap is typically 0.6 to 1.1 eV too narrow, and can close."], "caution": "Some of these results are doubtful; see the notes after them.", "values": {"formation_energy_eV_per_atom": -0.141, "energy_above_hull_meV_per_atom": 42, "cohesive_energy_eV_per_atom": 3.12, "band_gap_eV": 0.54, "gap_is_direct": true, "least_direct_gap_eV": 0.54, "density_g_per_cm3": 5.7, "volume_Å3_per_atom": 24.3, "magnetic_order": "none", "formation_energy_with_spin_orbit_eV_per_atom": -0.137, "band_gap_with_spin_orbit_eV": 0.54, "least_direct_gap_with_spin_orbit_eV": 0.54, "dimensions_of_bonding": 3, "is_polar": true, "nearest_neighbours_Å": {"Sb–S": 2.38, "Ag–S": 2.5, "Sb–Se": 2.53, "Ag–Se": 2.57}, "neighbours": {"Ag1": "2 Se at 2.65 Å, 2 S at 2.69 Å and 2 Ag at 3.14 Å [AgSe₂S₂, with angles of 92, 98, 112 and 137°]", "Ag2": "2 S at 2.50 and 2.51 Å, 2 Se at 2.57 and 2.82 Å and 1 Ag at 3.14 Å [AgS₂Se₂, with angles of 89 to 123°]", "Sb": "2 S at 2.38 Å and 2 Se at 2.53 Å [SbS₂Se₂ tetrahedron, angles 104 to 114°]", "Se": "1 Sb at 2.53 Å and 3 Ag (1 at 2.57, 1 at 2.65 and 1 at 2.82 Å)", "S": "1 Sb at 2.38 Å and 3 Ag (1 at 2.50, 1 at 2.51 and 1 at 2.69 Å)"}, "shortest_distances_of_other_pairs_Å": {"Ag–Sb": 3.71}, "lowest_mixture_of_other_formulas": [{"formula": "Ag3SbS3", "space_group": "P2_1/c", "share_of_atoms": 0.583, "formation_energy_eV_per_atom": -0.21, "structure_is_from": "the Materials Project"}, {"formula": "AgSe2", "space_group": "Pa-3", "share_of_atoms": 0.25, "formation_energy_eV_per_atom": -0.088, "structure_is_by_analogy": true}, {"formula": "AgSbSe2", "space_group": "C2/c", "share_of_atoms": 0.167, "formation_energy_eV_per_atom": -0.231, "structure_is_by_analogy": true}], "energy_above_that_mixture_meV_per_atom": 42}, "structure": {"cell": {"a": 12.639, "b": 5.698, "c": 6.149, "beta": 118.61}, "sites": [["Ag", "2a", 0, 0, 0], ["Ag", "4c", 0.2191, 0.3434, 0.2694], ["Sb", "2b", 0, 0.4438, 0.5], ["Se", "4c", 0.1435, 0.169, 0.8354], ["S", "4c", 0.1099, 0.6717, 0.3511]], "relaxed_in": "r²SCAN+rVV10", "before_relaxation": {"source": "a calculated one from the Open Quantum Materials Database", "space_group": "C2", "cell": {"a": 13.232, "b": 5.982, "c": 5.997, "beta": 116.19}, "sites": [["Ag", "2a", 0, 0, 0], ["Ag", "4c", 0.2499, 0.5169, 0.2722], ["Sb", "2b", 0, 0.526, 0.5], ["Se", "4c", 0.1255, 0.278, 0.8672], ["S", "4c", 0.1195, 0.7573, 0.3827]]}}, "notes_on_the_results": {"notes": ["DFT reaches this structure both by itself and after a learned potential has taken the relaxation's first steps. No distortion of lower symmetry was looked for, except any that an order of spins or orbitals brings, so the crystal may be unstable against one.", "With a gap as narrow as this crystal's, r²SCAN+rVV10 can put the wrong valley lowest, as it does in Ge.", "The crystal's relaxation moved far from the starting structure.", "Through its 2 Se and 2 S, each Ag shares corners with 8 Ag (Ag–Se/S–Ag 74 to 122°) and 4 Sb. Through its 2 Se and 2 S, Sb shares corners with 12 Ag.", "No moments survive from a start with parallel spins.", "The band gap is direct, at Γ."]}, "run_times": {"relaxation_and_ground_state": ["The learned potential PET-MAD, first guess at the structure, which DFT may not use (8 atoms): 10 s on 4 vCPUs (AMD EPYC).", "r²SCAN+rVV10 single point, 4 runs (8 atoms): from 11 s (72 k-points) to 22 s (200 k-points) on 4 vCPUs (AMD EPYC), summing to 67 s.", "r²SCAN+rVV10 single point, 2 runs (8 atoms, 256 k-points): 10 to 13 s each on 16 vCPUs (AMD EPYC).", "r²SCAN+rVV10 relaxation, 2 runs (8 atoms, 10 steps): 16 s (75 k-points) and 18 s (96 k-points) on 16 vCPUs (AMD EPYC).", "r²SCAN+rVV10 relaxation (8 atoms, 48 k-points, 2 steps): 13 s on 4 vCPUs (AMD EPYC).", "r²SCAN+rVV10 single point with band energies (8 atoms, 120 k-points, bands at 172 k-points): 21 s on 16 vCPUs (AMD EPYC).", "r²SCAN+rVV10 single point with band energies (8 atoms, 120 k-points, bands at 5 k-points): 15 s on 4 vCPUs (AMD EPYC).", "r²SCAN+rVV10+SOC single point with band energies (8 atoms, 72 k-points, bands at 11 k-points): 13 s on 16 vCPUs (AMD EPYC).", "Together these used 31 vCPU-minutes."]}}